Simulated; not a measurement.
{"formula": "OsO4", "space_group": "C2/c", "property": "cell", "units": {"volume": "Å³ per atom", "a": "Å", "b": "Å", "c": "Å", "β": "degrees"}, "notes": ["A calculated cell leaves out zero-point and thermal expansion, unless its method names them.", "The starting structure is a calculated one from the Materials Project, with 10 atoms in the primitive cell.", "An early structure has it in C2. This is the later one, in C2/c.", "A method without structure_from relaxed the crystal itself. Its time sums all of its runs on this crystal, with any search of magnetic orders. A method with structure_from starts from that ground state, whose runs its time leaves out, and so does one with relaxed_again_from, which then relaxes the crystal by its own method. Runs on elements and free atoms, which many crystals share, are mostly left out too. Machines differ, so like runs' times can differ severalfold. K-points are counted before symmetry."], "notes_on_several_methods": [{"methods": ["MACE-MPA-0 (a learned potential that was trained on PBE), at its own relaxed structure and not DFT's", "PET-MAD (a learned potential that was trained on r²SCAN), at its own relaxed structure and not DFT's", "PET-OMat (a learned potential that was trained on PBE), at its own relaxed structure and not DFT's", "PET-OMATPES (a learned potential that was trained on r²SCAN), at its own relaxed structure and not DFT's"], "note": "If its parts are held together only weakly, the volume can be far off, since the energy then changes little with the gaps between them and no potential has dispersion."}], "caution": "Some of these results are doubtful; see the notes after them.", "calculated": {"learned potentials": [{"method": "MACE-MPA-0 (a learned potential that was trained on PBE), at its own relaxed structure and not DFT's", "program": "UPET 0.3.1; MACE 0.3.16; ASE 3.30", "calculation": "a look by learned potentials", "caution": "Some of these results are doubtful; see the notes after them.", "values": {"volume": 21.43}, "vCPU_hours": 0.27, "longest_run": "The learned potentials MACE-MPA-0, PET-MAD, PET-OMat and PET-OMATPES, relaxation in each (8 atoms): 48 s on 4 vCPUs (AMD EPYC)", "time_is_shared_with": ["PET-MAD", "PET-OMATPES", "PET-OMat"]}, {"method": "PET-MAD (a learned potential that was trained on r²SCAN), at its own relaxed structure and not DFT's", "program": "UPET 0.3.1; MACE 0.3.16; ASE 3.30", "calculation": "a look by learned potentials", "caution": "Some of these results are doubtful; see the notes after them.", "values": {"volume": 16.56}, "vCPU_hours": 0.27, "longest_run": "The learned potentials MACE-MPA-0, PET-MAD, PET-OMat and PET-OMATPES, relaxation in each (8 atoms): 48 s on 4 vCPUs (AMD EPYC)", "time_is_shared_with": ["PET-OMATPES", "PET-OMat", "MACE-MPA-0"]}, {"method": "PET-OMat (a learned potential that was trained on PBE), at its own relaxed structure and not DFT's", "program": "UPET 0.3.1; MACE 0.3.16; ASE 3.30", "calculation": "a look by learned potentials", "caution": "Some of these results are doubtful; see the notes after them.", "values": {"volume": 19.39}, "vCPU_hours": 0.27, "longest_run": "The learned potentials MACE-MPA-0, PET-MAD, PET-OMat and PET-OMATPES, relaxation in each (8 atoms): 48 s on 4 vCPUs (AMD EPYC)", "time_is_shared_with": ["PET-MAD", "PET-OMATPES", "MACE-MPA-0"]}, {"method": "PET-OMATPES (a learned potential that was trained on r²SCAN), at its own relaxed structure and not DFT's", "program": "UPET 0.3.1; MACE 0.3.16; ASE 3.30", "calculation": "a look by learned potentials", "caution": "Some of these results are doubtful; see the notes after them.", "values": {"volume": 16.0}, "vCPU_hours": 0.27, "longest_run": "The learned potentials MACE-MPA-0, PET-MAD, PET-OMat and PET-OMATPES, relaxation in each (8 atoms): 48 s on 4 vCPUs (AMD EPYC)", "time_is_shared_with": ["PET-MAD", "PET-OMat", "MACE-MPA-0"]}], "the local density approximation": [{"method": "LDA", "program": "our DFT code", "values": {"volume": 13.97, "a": 8.983, "b": 4.267, "c": 8.145, "β": 116.47}, "vCPU_hours": 0.072, "longest_run": "Our DFT code, LDA relaxation (10 atoms, 64 k-points, 9 steps): 9 s on 4 vCPUs (Intel Xeon)"}], "GGAs": [{"method": "BLYP", "program": "our DFT code", "caution": "Some of these results are doubtful; see the notes after them.", "values": {"volume": 72.31, "a": 12.858, "b": 8.333, "c": 15.925, "β": 122.05}, "vCPU_hours": 0.23, "longest_run": "Our DFT code, BLYP relaxation, unconverged (10 atoms, 64 k-points, 30 steps): 1.9 min on 4 vCPUs (Intel Xeon)", "notes_on_the_results": {"notes": ["Its relaxation moved far from the starting structure, so its bonding may differ from the real crystal's."]}}, {"method": "PBE", "program": "VASP 6.6.1", "caution": "Some of these results are doubtful; see the notes after them.", "values": {"volume": 21.85, "a": 10.138, "b": 5.089, "c": 9.435, "β": 116.15}}, {"method": "PBE", "program": "our DFT code", "caution": "Some of these results are doubtful; see the notes after them.", "values": {"volume": 21.55, "a": 10.118, "b": 5.056, "c": 9.391, "β": 116.21}, "vCPU_hours": 0.1, "longest_run": "Our DFT code, PBE relaxation (10 atoms, 64 k-points, 11 steps): 14 s on 4 vCPUs (Intel Xeon)"}, {"method": "PBEsol", "program": "our DFT code", "values": {"volume": 18.05, "a": 9.718, "b": 4.696, "c": 8.822, "β": 116.32}, "vCPU_hours": 0.062, "longest_run": "Our DFT code, PBEsol relaxation (10 atoms, 64 k-points, 10 steps): 12 s on 4 vCPUs (Intel Xeon)"}, {"method": "PBEsol", "program": "VASP 6.6.1", "values": {"volume": 18.28, "a": 9.735, "b": 4.737, "c": 8.85, "β": 116.38}}, {"method": "revPBE", "program": "our DFT code", "caution": "Some of these results are doubtful; see the notes after them.", "values": {"volume": 36.07, "a": 9.785, "b": 6.559, "c": 14.432, "β": 128.85}, "vCPU_hours": 0.13, "longest_run": "Our DFT code, revPBE relaxation, unconverged (10 atoms, 64 k-points, 30 steps): 67 s on 4 vCPUs (Intel Xeon)", "notes_on_the_results": {"notes": ["Its relaxation moved far from the starting structure, so its bonding may differ from the real crystal's."]}}, {"method": "RPBE", "program": "our DFT code", "caution": "Some of these results are doubtful; see the notes after them.", "values": {"volume": 26.55, "a": 10.709, "b": 5.429, "c": 10.139, "β": 115.75}, "vCPU_hours": 0.091, "longest_run": "Our DFT code, RPBE single point with band energies (10 atoms, 50 k-points, bands at 97 k-points): 19 s on 4 vCPUs (Intel Xeon)"}], "GGAs with dispersion forces": [{"method": "BEEF-vdW", "program": "VASP 6.6.1", "values": {"volume": 18.71, "a": 9.774, "b": 4.733, "c": 9.046, "β": 116.59}}, {"method": "optB86b-vdW", "program": "VASP 6.6.1", "values": {"volume": 15.94, "a": 9.375, "b": 4.453, "c": 8.541, "β": 116.58}}, {"method": "optB88-vdW", "program": "VASP 6.6.1", "values": {"volume": 15.76, "a": 9.332, "b": 4.439, "c": 8.508, "β": 116.58}}, {"method": "PBE+D3", "program": "our DFT code", "values": {"volume": 16.74, "a": 9.47, "b": 4.55, "c": 8.682, "β": 116.52}, "vCPU_hours": 0.07, "longest_run": "Our DFT code, PBE+D3 single point with band energies (10 atoms, 64 k-points, bands at 141 k-points): 11 s on 4 vCPUs (Intel Xeon)"}, {"method": "rev-vdW-DF2", "program": "VASP 6.6.1", "values": {"volume": 16.2, "a": 9.408, "b": 4.485, "c": 8.581, "β": 116.53}}, {"method": "revPBE+D3", "program": "our DFT code", "values": {"volume": 16.88, "a": 9.506, "b": 4.553, "c": 8.72, "β": 116.57}, "vCPU_hours": 0.069, "longest_run": "Our DFT code, revPBE+D3 relaxation (10 atoms, 64 k-points, 8 steps): 19 s on 4 vCPUs (Intel Xeon)"}, {"method": "rVV10", "program": "VASP 6.6.1", "values": {"volume": 15.4, "a": 9.259, "b": 4.409, "c": 8.436, "β": 116.56}}, {"method": "vdW-DF-cx", "program": "VASP 6.6.1", "values": {"volume": 17.88, "a": 9.718, "b": 4.636, "c": 8.886, "β": 116.75}}, {"method": "vdW-DF2", "program": "VASP 6.6.1", "values": {"volume": 16.89, "a": 9.493, "b": 4.566, "c": 8.704, "β": 116.44}}, {"method": "vdW-DF3-opt2", "program": "VASP 6.6.1", "values": {"volume": 15.62, "a": 9.307, "b": 4.427, "c": 8.477, "β": 116.55}}], "meta-GGAs": [{"method": "LAK", "program": "VASP 6.6.1", "values": {"volume": 15.02, "a": 9.172, "b": 4.371, "c": 8.377, "β": 116.59}}, {"method": "MS2", "program": "VASP 6.6.1", "values": {"volume": 17.4, "a": 9.597, "b": 4.622, "c": 8.761, "β": 116.45}}, {"method": "revTPSS", "program": "VASP 6.6.1", "caution": "Some of these results are doubtful; see the notes after them.", "values": {"volume": 25.78, "a": 10.426, "b": 5.518, "c": 10.033, "β": 116.74}}, {"method": "r²SCAN", "program": "our DFT code", "values": {"volume": 16.14, "a": 9.418, "b": 4.473, "c": 8.562, "β": 116.48}, "vCPU_hours": 0.1, "longest_run": "Our DFT code, r²SCAN relaxation (10 atoms, 64 k-points, 8 steps): 22 s on 4 vCPUs (Intel Xeon)"}, {"method": "r²SCAN", "program": "VASP 6.6.1", "values": {"volume": 16.19, "a": 9.423, "b": 4.479, "c": 8.571, "β": 116.48}}, {"method": "r²SCAN+D3", "program": "our DFT code", "values": {"volume": 15.27, "a": 9.25, "b": 4.384, "c": 8.419, "β": 116.58}, "vCPU_hours": 0.093, "longest_run": "Our DFT code, r²SCAN+D3 relaxation (10 atoms, 64 k-points, 8 steps): 10 s on 4 vCPUs (Intel Xeon)"}, {"method": "r²SCAN+D4", "program": "our DFT code", "values": {"volume": 15.4, "a": 9.277, "b": 4.398, "c": 8.441, "β": 116.56}, "vCPU_hours": 0.093, "longest_run": "Our DFT code, r²SCAN+D4 relaxation (10 atoms, 64 k-points, 9 steps): 12 s on 4 vCPUs (Intel Xeon)"}, {"method": "r²SCAN+rVV10", "program": "our DFT code", "values": {"volume": 14.8, "a": 9.172, "b": 4.332, "c": 8.329, "β": 116.58}, "vCPU_hours": 0.13, "longest_run": "Our DFT code, r²SCAN+rVV10 single point (10 atoms, 64 k-points, spin-polarised): 9 s on 4 vCPUs (Intel Xeon)"}, {"method": "SCAN", "program": "VASP 6.6.1", "values": {"volume": 15.74, "a": 9.326, "b": 4.437, "c": 8.516, "β": 116.72}}], "hybrid functionals": [{"method": "B3LYP", "program": "our DFT code", "caution": "Some of these results are doubtful; see the notes after them.", "values": {"volume": 26.52, "a": 10.199, "b": 6.489, "c": 8.733, "β": 113.41}, "vCPU_hours": 0.53, "longest_run": "Our DFT code, B3LYP relaxation (10 atoms, 25 k-points, 19 steps): 71 s on 16 vCPUs (AMD EPYC)", "notes_on_the_results": {"notes": ["Its relaxation moved far from the starting structure, so its bonding may differ from the real crystal's."]}}, {"method": "HSE06", "program": "our DFT code", "caution": "Some of these results are doubtful; see the notes after them.", "values": {"volume": 20.46, "a": 9.979, "b": 4.954, "c": 9.237, "β": 116.34}, "vCPU_hours": 0.4, "longest_run": "Our DFT code, HSE06 relaxation (10 atoms, 25 k-points, 11 steps): 39 s on 16 vCPUs (AMD EPYC)"}, {"method": "HSE06", "program": "VASP 6.6.1", "caution": "Some of these results are doubtful; see the notes after them.", "values": {"volume": 20.91, "a": 10.028, "b": 5, "c": 9.31, "β": 116.38}}, {"method": "HSE06+D3", "program": "our DFT code", "values": {"volume": 16.01, "a": 9.321, "b": 4.482, "c": 8.576, "β": 116.65}, "vCPU_hours": 0.33, "longest_run": "Our DFT code, HSE06 single point with band energies (10 atoms, 50 k-points, bands at 3 k-points): 24 s on 16 vCPUs (Intel Xeon)"}, {"method": "HSEsol", "program": "our DFT code", "values": {"volume": 17.65, "a": 9.664, "b": 4.638, "c": 8.795, "β": 116.4}, "vCPU_hours": 0.69, "longest_run": "Our DFT code, HSEsol relaxation (10 atoms, 25 k-points, 6 steps): 1.8 min on 16 vCPUs (AMD EPYC)"}, {"method": "PBE0", "program": "our DFT code", "caution": "Some of these results are doubtful; see the notes after them.", "values": {"volume": 20.5, "a": 9.984, "b": 4.951, "c": 9.254, "β": 116.35}, "vCPU_hours": 0.39, "longest_run": "Our DFT code, PBE0 relaxation (10 atoms, 25 k-points, 10 steps): 40 s on 16 vCPUs (Intel Xeon)"}, {"method": "r²SCAN0", "program": "our DFT code", "values": {"volume": 16.24, "a": 9.426, "b": 4.486, "c": 8.58, "β": 116.46}, "vCPU_hours": 0.27, "longest_run": "Our DFT code, r²SCAN relaxation (10 atoms, 64 k-points, 8 steps): 22 s on 4 vCPUs (Intel Xeon)"}, {"method": "r²SCANh", "program": "our DFT code", "values": {"volume": 16.18, "a": 9.423, "b": 4.478, "c": 8.572, "β": 116.51}, "vCPU_hours": 0.29, "longest_run": "Our DFT code, r²SCANh relaxation (10 atoms, 25 k-points, 5 steps): 28 s on 16 vCPUs (Intel Xeon)"}]}, "without_a_value": [{"methods": ["AM05 in VASP"], "why": "It gave no result. The electrons did not reach self-consistency."}, {"methods": ["r²SCAN in ABINIT"]}, {"methods": ["r²SCAN-L in VASP"], "why": "Our set-up doesn't run it."}, {"methods": ["OFR2 in VASP"], "why": "Our set-up doesn't run it."}], "notes_on_the_results": {"notes_on_several_methods": [{"methods": ["MACE-MPA-0 (a learned potential that was trained on PBE), at its own relaxed structure and not DFT's", "PET-MAD (a learned potential that was trained on r²SCAN), at its own relaxed structure and not DFT's", "PET-OMat (a learned potential that was trained on PBE), at its own relaxed structure and not DFT's", "PET-OMATPES (a learned potential that was trained on r²SCAN), at its own relaxed structure and not DFT's"], "note": "The two that learned r²SCAN differ by 3% in volume, so the structure above is doubtful, and the other's may be the nearer to r²SCAN's own."}, {"methods": ["BLYP", "PBE", "revPBE", "RPBE", "revTPSS", "B3LYP", "HSE06", "PBE0"], "note": "Its layers, chains or molecules are all but unbound in this functional, so its volume probably depends on where the relaxation stopped."}]}}